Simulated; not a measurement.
{"formula": "Na4Ga3Ge3O12(BH4)", "space_group": "P-43n", "property": "lattice thermal conductivity", "of": {"temperature_K": 600}, "method": {"name": "the phonons' Boltzmann equation with three-phonon, four-phonon and isotope scattering, and wave-like tunnelling between branches, on forces from r²SCAN", "program": "The DFT code, phono3py 4.13 and FourPhonon 1.3, with our own scripts for the force constants", "known_error": "In our tests near 300 K, some in PBEsol, crystals that were too anharmonic for this method or had imaginary modes came out at 0.3 to 4 times the measured value."}, "notes": ["The crystal is taken as perfectly ordered, and any mixing of its elements on one kind of site, as in a solid solution, would usually lower the conductivity, and greatly if their masses differ widely.", "Wavevectors q are in the reciprocal axes of the conventional cell.", "The remaining notes are on the crystal's structure and ground state.", "The gap in r²SCAN is typically 20 to 30% too narrow, by our tests."], "caution": "Some of these results are doubtful; see the notes after them.", "structure": {"cell": {"a": 9.098}, "sites": [["Na", "8e", 0.1676, 0.1676, 0.1676], ["Ga", "6c", 0.25, 0.5, 0], ["Ge", "6d", 0.25, 0, 0.5], ["H", "8e", 0.4224, 0.4224, 0.4224], ["B", "2a", 0, 0, 0], ["O", "24i", 0.0836, 0.362, 0.6452]], "relaxed_in": "r²SCAN", "starting_structure": "a calculated one from the Materials Project"}, "values": {"conductivity_W_per_m_K": null}, "ground_state": {"method": "r²SCAN", "program": "dft", "energy_above_hull_meV_per_atom": 78, "magnetic_order": "none"}, "notes_on_the_results": {"notes": ["The conductivity isn't settled, since the calculation gives its phonons a mean width of 13.3% of their frequencies, which is too wide for the method, whose limit is 8%. That width may be the method's error, since the crystal has stiff bonds, with phonons up to 2392 cm⁻¹, and where such bonds swing, as in a molecular ion, this method can overstate four-phonon scattering. Without four-phonon scattering, whose calculated rates are unsure once they are so high, the mean width would be 3.4%. The fitted force constants give no imaginary phonon.", "The solution itself came to 2.14 W/(m K), as a mean over directions. That and the figures below may be far off, and count as no values. In our tests, crystals that were too anharmonic mostly came out at 0.4 to 0.9 times their measured conductivities, but CuI at 4 times. The force constants were fitted to the forces in 26 randomly displaced supercells, with Born charges found by perturbation theory with r²SCAN.", "The heat capacity is 2.54 MJ/(m³ K). In displacements as large as classical thermal motion's, the cubic forces are 24% of the harmonic ones. The strongest bonds set that figure, which says little of a loosely held atom. Over all the modes, most of which carry little heat, the phonons' widths are on average 13.3% of their frequencies, and would be 3.4% without four-phonon scattering. Four-phonon collisions make 24% of the scattering of those that carry the heat.", "Half of the heat is carried by phonons below 38 cm⁻¹, and nine tenths below 106, in a spectrum that reaches 2392 and whose widest gap runs from 1292 to 2343. Half is carried by free paths of over 23 nm, in modes that hold 0.54% of the heat capacity. Half is carried by phonons that are faster than 2.4 km/s, and half by those that live longer than 7.7 ps. These medians follow whichever modes still carry the heat, so more scattering can raise them.", "By frequency, 50% of the heat is carried below 40 cm⁻¹, and from there, in steps of 20 cm⁻¹, the shares are 29, 9, 2, 2, 3 and 1%, with 5% above 160. By branch, counted from the lowest at each wavevector, the first 6 carry 31, 30, 17, 5, 2 and 1%, and the other 156 together 13%.", "These are the 8 modes with the largest shares of the heat on this mesh of 125 wavevectors, each with its number of equivalent wavevectors, its frequency, speed and lifetime, and their joint share: branch 1 at q = (1/5, 0, 0), ×6, 20 cm⁻¹, 2.8 km/s, 33 ps, 9.3%; branch 2 at q = (1/5, 0, 0), ×6, 20 cm⁻¹, 2.8 km/s, 33 ps, 9.3%; branch 2 at q = (1/5, 1/5, 0), ×12, 30 cm⁻¹, 2.6 km/s, 19 ps, 8.3%; branch 1 at q = (1/5, 1/5, 0), ×12, 22 cm⁻¹, 2.1 km/s, 25 ps, 6.7%; branch 3 at q = (1/5, 1/5, 0), ×12, 51 cm⁻¹, 4.5 km/s, 4.8 ps, 6.3%; branch 3 at q = (1/5, 0, 0), ×6, 35 cm⁻¹, 4.5 km/s, 7.7 ps, 5.7%; branch 1 at q = (2/5, 1/5, 0), ×24, 38 cm⁻¹, 2.5 km/s, 9.5 ps, 5.6%; branch 2 at q = (2/5, 1/5, 1/5), ×24, 45 cm⁻¹, 2.4 km/s, 7.4 ps, 4.1%. The modes nearest Γ also stand for the longer waves that the mesh misses, so their shares, and those of the lowest frequencies, depend on the mesh. The four-phonon rates are sampled at random, so the lifetime and share of a mode that is scattered mostly that way can be far off.", "It would be 21% higher without four-phonon scattering, the same with one isotope of each element, and the same by relaxation times. Tunnelling between modes gives 37% of it, or 0.80 W/(m K), which is left out of the shares of the heat above. Our own correction for the longest sound waves, which phono3py's mesh samples poorly, gives 12% of the conductivity. In grains of 100 nm, whose walls scatter every phonon, it is 1.78 W/(m K), or 83% as much. That includes 0.80 W/(m K) of tunnelling, which was calculated again with the walls' scattering added to the modes' widths. Of the heat in those grains, tunnelling aside, half is carried below 44 cm⁻¹ and nine tenths below 130, and the lowest three branches carry 72%. Tunnelling isn't calculated again for the mean values without four-phonon scattering and with one isotope of each element, but is held at 0.80 W/(m K).", "By the fitted force constants, the lowest optical mode at Γ is 78 cm⁻¹, with 33% of its kinetic energy on O, 28% on Ga, 20% on Ge and 19% on Na; and the lowest mode of the waves that double the cell, at M, is 46 cm⁻¹, with 32% of its kinetic energy on Ga, 31% on Ge, 25% on O and 13% on Na. A mode can be low because its atoms are heavy, so these shares needn't show which atom is held most loosely.", "At 600 K its phonons are strongly damped. Heat then also shifts their frequencies, which is left out, and can change the value by a third or more. The widths and the four-phonon share may be too high, and the conductivity too low, since the crystal has stiff bonds, with phonons up to 2392 cm⁻¹, and where such bonds swing, as in a molecular ion, this method can overstate four-phonon scattering. Hydrogen's zero-point motion is large, and its effect on the force constants is left out. In our test, r²SCAN gave LiH 1.5 times its measured conductivity, and NaH 3 times a pressed pellet's.", "A separate calculation of its harmonic spectrum, by frozen waves, found no imaginary mode at its own wavevectors."]}, "run_times": {"this_property": ["Drawing of randomly displaced supercells: 4 s on 4 vCPUs (AMD EPYC).", "r²SCAN single point, 30 runs: from 11 s (162 atoms, 2 k-points) to 89 s (270 atoms, 4 k-points) on 16 vCPUs (AMD EPYC), summing to 15 min.", "r²SCAN DFPT permittivity and Born charges with their ground state (54 atoms, 3×3×3 k-mesh, further k-points of its own for the field's response): 35 s on 16 vCPUs (AMD EPYC).", "phono3py and FourPhonon, phonon Boltzmann transport with three-phonon scattering and randomly sampled four-phonon processes, after a fit of force constants to given forces (54 atoms, 125 three-phonon q-points): 4.4 min on 16 vCPUs (AMD EPYC).", "Together these used 5.3 vCPU-hours."]}}